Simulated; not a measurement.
{"formula": "Na2Ge(OH)6", "space_group": "R-3", "property": "refractive index and optical absorption", "method": {"name": "r²SCAN+rVV10 by independent particles, moved to HSE06's gap, without excitons, local fields, phonons or spin–orbit coupling", "program": "dft", "known_error": "In our tests on 54 crystals with direct gaps over 1.2 eV, it missed the refractive index measured below the gap by 3% on average, while Abbe numbers were about a quarter too high, and absorption near the edge was often only half the measured."}, "notes": ["Local fields would lower the index and the absorption most for light polarised perpendicular to its layers. In our tests on four layered semiconductors, that index less the one within the layers was 0.2 to 0.6 too high, so a large birefringence may be half the real one, and a small one many times too small or of the wrong sign.", "The onsets share the error of HSE06's gap. In our tests on 19 crystals other than halides to which it gave over 6 eV, HSE06 missed the measured gap, mostly an edge of absorption, by 0.65 eV on average, and was usually too narrow.", "The remaining notes are on the crystal's structure and ground state.", "The gap in r²SCAN+rVV10 is typically 20 to 30% too narrow, by our tests."], "values": {"refractive_index_at_long_wavelengths": 1.58, "electronic_permittivity": 2.49, "refractive_index_at_589_nm": 1.59, "refractive_index_at_589_nm_by_polarisation": {"across c": 1.58, "along c": 1.6}, "birefringence_at_long_wavelengths": 0.023, "birefringence_at_589_nm": 0.023, "abbe_number": 67, "onset_of_direct_absorption_at_1_per_μm_eV": 6.29, "onset_above_band_gap_eV": 0.02, "onset_of_direct_absorption_at_10_per_μm_eV": 7.24, "direct_absorption_at_589_nm_per_μm": 0, "efficiency_of_an_ideal_solar_cell_0.5_μm_thick_by_direct_absorption_percent": 0.0}, "structure": {"cell": {"a": 5.701, "c": 13.258}, "sites": [["Na", "6c", 0, 0, 0.3053], ["Ge", "3a", 0, 0, 0], ["O", "18f", 0.0353, 0.4221, 0.7474], ["H", "18f", 0.022, 0.5333, 0.8001]], "relaxed_in": "r²SCAN+rVV10", "starting_structure": "a calculated one, made by putting other elements into a structure from the Materials Project or the Crystallography Open Database and relaxing it with the learned potential PET-OMat"}, "ground_state": {"method": "r²SCAN+rVV10", "program": "dft", "energy_above_hull_meV_per_atom": 0, "magnetic_order": "none"}, "notes_on_the_results": {"notes": ["Every transition is moved up by 1.29 eV, which makes the least direct gap 6.27 eV, as in HSE06. That is also its band gap.", "The transition across r²SCAN+rVV10's least direct gap, at Γ, is allowed: its Kane energy 2|p|²/m is 3.55 eV, as a mean over polarisations (5.3 across c and 0.00 along c). That is summed over the 2 transitions within about 0.03 eV of the lowest.", "Some polarisation reaches 1 per μm at 6.27 eV, and at 6.42 eV all of them do, a spread of 0.15 eV. By axis, it is first reached at 6.27 eV across c and 6.42 eV along c.", "Up to 13 eV, the mean ε₂, smoothed by 0.1 eV, has peaks of 1.2 at 8.9 eV and 2.3 at 11.9 eV."]}, "run_times": {"this_property": ["HSE06 single point with band energies (15 atoms, 50 k-points, bands at 3 k-points): 19 s on 16 vCPUs (Intel Xeon).", "r²SCAN+rVV10 single point with independent-particle optics (15 atoms, 5×5×5 k-mesh, 71 bands, k·p interpolation between the k-points): 41 s on 4 vCPUs (Intel Xeon).", "r²SCAN+rVV10 single point with independent-particle optics (15 atoms, 5×5×5 k-mesh, 1 k-point for the optics, 24 empty bands): 15 s on 4 vCPUs (Intel Xeon).", "Together these used 8.8 vCPU-minutes."]}}